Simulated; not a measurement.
{"formula": "MoN", "space_group": "Pm-3m", "property": "optical response and colour of a metal", "method": {"name": "r²SCAN", "program": "dft", "known_error": "In our tests on 21 metals, its reflectance near 633 nm missed the measured one by 4 percentage points in the median, but by 19 to 28 in copper, TiN and AuAl₂, and in an earlier test by 38 in VN."}, "notes": ["The spectrum is that of independent particles, without local fields or spin–orbit coupling. The free electrons' damping isn't calculated, but taken as 0.1 eV. The transitions between bands are smeared by 0.1 eV, and their lifetimes, which would smooth peaks and dips, are left out.", "A reflectance is a flat surface's at normal incidence, and the colour is that of its mirror reflection in daylight. They and ε are means over polarisations. The film is free-standing and has that mean ε, and the sunlight is AM1.5G. The sphere is far smaller than the wavelength, and a value for a range is a mean over photon energy. The dip is the lowest clear local minimum from 390 to 750 nm, and its place is only rough.", "The lowest plasmon is taken as the first energy at which ε₁ rises through zero with an ε₂ under 2, or under 5 if that zero is sharp. The strongest peak of energy loss can lie far higher. Over 8 eV ε₁ often grazes zero, so the plasmon can be many eV wide, and another zero could have counted. Its energy hasn't been tested against measurement."], "caution": "The crystal's structure or ground state is in some doubt; see the notes after the results.", "structure": {"cell": {"a": 4.094}, "sites": [["Mo", "3c", 0, 0.5, 0.5], ["N", "3d", 0.5, 0, 0]], "relaxed_in": "r²SCAN", "starting_structure": "a calculated one from the Alexandria database"}, "values": {"unscreened_plasma_energy_of_free_electrons_eV": 5.32, "lowest_plasmon_eV": 14.18, "interband_onset_eV": null, "reflectance_percent": {"450 nm": 56, "550 nm": 49, "633 nm": 59, "650 nm": 61}, "permittivity_at_633_nm": {"ε1": -1.0, "ε2": 28}, "dip_in_reflectance": {"wavelength_nm": 520, "reflectance_percent": 48}, "interband_ε2": {"0.5 eV": 5.9, "0.75 eV": 8.6, "1 eV": 11, "1.25 eV": 15, "1.5 eV": 29, "2 eV": 25, "3 eV": 18, "5 eV": 12}, "plasmonic_quality_−ε1/ε2_at_633_nm": 0.04, "colour_CIELAB": {"L*": 77, "a*": 7, "b*": -4, "C*": 8}, "sunlight_absorbed_by_an_opaque_piece_percent": 44, "daylight_through_a_10_nm_film_percent": 21, "absorption_of_a_small_sphere_in_water_um2_per_um3": {"400 to 700 nm": 11, "700 to 1350 nm": 4.3}, "mean_interband_ε2_from_800_to_2500_nm": 13}, "ground_state": {"method": "r²SCAN", "program": "dft", "energy_above_hull_meV_per_atom": 102, "magnetic_order": "none"}, "notes_on_the_results": {"notes": ["The mean ε₁ first rises through zero at 0.97 eV, but with an ε₂ of 13 that is too damped to count as a plasmon. The lowest zero that is sharp, or has little loss, is the plasmon at 14.18 eV.", "Up to 8 eV, the mean ε₂ of the transitions between bands has local peaks of 35 at 1.8 eV, 26 at 2.6 eV and 8.5 at 7.1 eV. It is already over 1 at 0.3 eV, the lowest energy that is looked at, so no onset is given. A clear window, in which it stays under 1 just above the plasmon, is looked for only where the plasmon lies under 5 eV.", "Between 0.5 and 5 eV, a small sphere of it in water absorbs with its most prominent peak at 0.95 eV, where its cross-section for each volume is 7.3 μm² per μm³ and ε is −1.2 + 14i. By 5 eV that cross-section has risen further, to 44. The sphere's plasmon needs ε₁ near −3.5 and a small ε₂.", "The remaining notes are on the crystal's structure and ground state.", "Another structure of this formula, a measured one (COD 1532798) in space group P6_3mc, lies 69 meV per atom below the crystal."]}, "run_times": {"this_property": ["r²SCAN single point with independent-particle optics (6 atoms, 864 k-points, 39 empty bands): 94 s on 4 vCPUs (AMD EPYC)."]}}